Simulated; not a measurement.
{"formula": "Be2(BO3)(OH)", "space_group": "Pbca", "property": "electronic permittivity and Born charges", "method": {"name": "HSE06 perturbation theory, with the ions held, on the structure from r²SCAN", "program": "dft", "known_error": "In our tests of HSE06 on 19 crystals without moments, the electronic permittivity was typically 2% from the measured one, and at worst 35% too low, but no tested crystal was molecular or hydrogen-bonded."}, "notes": ["The indices and the reflectance, at normal incidence, hold well below the gap and above the vibrations, and the polarisability is by Clausius and Mossotti's relation. A single permittivity is a mean over directions, and the single index and the reflectance follow from the mean electronic permittivity. The principal indices are listed lowest first, and the birefringence is their spread.", "Tensors have x along a and y in the plane of a and b, and a Born tensor is that of the atom at its site's listed position, with a row for each direction of the field. An element's sites are numbered in the structure's order.", "The structure's stability wasn't tested in HSE06.", "The remaining notes are on the crystal's structure and ground state.", "The gap in r²SCAN is typically 20 to 30% too narrow, by our tests."], "structure": {"cell": {"a": 4.426, "b": 9.762, "c": 12.139}, "sites": [["Be", "8c", 0.2227, 0.2365, 0.068], ["Be", "8c", 0.24, 0.0015, 0.1889], ["H", "8c", 0.0396, 0.186, 0.7237], ["B", "8c", 0.2267, 0.1057, 0.3933], ["O", "8c", 0.0825, 0.6, 0.1026], ["O", "8c", 0.1173, 0.687, 0.4658], ["O", "8c", 0.1187, 0.5368, 0.3125], ["O", "8c", 0.2051, 0.1618, 0.6746]], "relaxed_in": "r²SCAN", "starting_structure": "a calculated one from the Materials Project"}, "values": {"electronic_permittivity": 2.5, "refractive_index": 1.58, "principal_refractive_indices": [1.545, 1.579, 1.62], "birefringence": 0.074, "reflectance_below_the_gap": 0.051, "electronic_polarisability_Å3_per_formula_unit": 5.22, "electronic_permittivity_tensor": [[2.62, 0, 0], [0, 2.39, 0], [0, 0, 2.49]], "born_charges_e": [{"site": "Be1", "mean": 1.86, "tensor": [[1.89, -0.11, 0.08], [0.06, 1.79, 0.07], [-0.12, -0.13, 1.91]]}, {"site": "Be2", "mean": 1.85, "tensor": [[1.92, 0.04, -0.11], [-0.04, 1.88, 0.01], [0.11, -0.05, 1.75]]}, {"site": "H", "mean": 0.53, "tensor": [[0.64, 0.01, -0.25], [0.02, 0.41, -0.02], [-0.22, -0.02, 0.53]]}, {"site": "B", "mean": 2.09, "tensor": [[2.74, 0.09, -0.12], [0.08, 1.48, 0.77], [-0.03, 0.92, 2.05]]}, {"site": "O1", "mean": -1.64, "tensor": [[-2.31, -0.04, -0.04], [-0.02, -1.36, 0.26], [-0.08, 0.37, -1.24]]}, {"site": "O2", "mean": -1.62, "tensor": [[-1.76, 0.35, 0.05], [0.34, -1.34, -0.48], [0.07, -0.64, -1.76]]}, {"site": "O3", "mean": -1.64, "tensor": [[-1.86, -0.27, -0.25], [-0.26, -1.23, -0.49], [-0.22, -0.54, -1.82]]}, {"site": "O4", "mean": -1.44, "tensor": [[-1.26, 0, -0.04], [0.04, -1.63, 0.33], [0.02, 0.21, -1.42]]}]}, "measured": ["Measured: refractive index 1.591 (hambergite, at 589 nm, single tabulated index).", "Measured: refractive index 1.59 (hambergite, at 589 nm, mean refractive index).", "Measured: size of the birefringence 0.072 (hambergite, single crystal, at 589 nm)."], "ground_state": {"method": "r²SCAN", "program": "dft", "energy_above_hull_meV_per_atom": 0, "magnetic_order": "none"}, "run_times": {"this_property": ["HSE06 single point (64 atoms, 6 k-points): 11 s on 16 vCPUs (AMD EPYC).", "HSE06 DFPT permittivity and Born charges with their ground state (64 atoms, 6 k-points, further k-points of its own for the field's response): 3.4 min on 16 vCPUs (Intel Xeon).", "Together these used 57 vCPU-minutes."]}}